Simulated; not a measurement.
{"formula": "C4H8Cl2O2Sn", "space_group": "P2_1/c", "property": "relaxed structure and formation energy", "method": {"name": "r²SCAN+rVV10", "program": "dft", "known_error": "On molecular and organic crystals with hydrogen in our tests, none with a Hubbard U, it put 14 formation energies 0.1 eV per atom below their measured enthalpies, and made volumes 5% too small, on average. Its competing phases and elements may have used any of our builds. Put on one zero, their energies agreed within 0.13 meV per atom in nine of ten, but about one magnetic run in fifty ended in another state."}, "notes": ["The values with spin–orbit coupling rest on a further run, with no atom moved. All the others leave it out.", "The hull is built from a list of measured and predicted phases of these elements, in the same method. Most of those were relaxed by a learned potential and then loosely by DFT, which in a few left the potential's cell as it was.", "The formation energy leaves out zero-point energy, which matters with so much hydrogen.", "An organic compound can lie far above the hull and still keep, since its bonds change only over high barriers.", "The groups are judged by their atoms' distances, and leave out bonds to metals.", "A label such as H1 counts that element's sites, in the structure's order.", "Our list of phases has no other structure of this formula, so none was compared.", "The gap in r²SCAN+rVV10 is typically 20 to 30% too narrow, by our tests."], "structure": {"cell": {"a": 6.723, "b": 9.917, "c": 12.293, "beta": 99.27}, "sites": [["Sn", "4e", 0.0716, 0.164, 0.2683], ["H", "4e", 0.0282, -0.0025, 0.0976], ["H", "4e", 0.0482, 0.6298, 0.0383], ["H", "4e", 0.1182, 0.1551, 0.0557], ["H", "4e", 0.2128, 0.7491, 0.117], ["H", "4e", 0.2426, 0.5731, 0.1456], ["H", "4e", 0.2886, 0.0409, 0.1354], ["H", "4e", 0.4682, 0.6594, 0.9977], ["H", "4e", 0.4545, 0.1742, 0.6331], ["C", "4e", 0.1349, 0.079, 0.1203], ["C", "4e", 0.1347, 0.6532, 0.1189], ["C", "4e", 0.2493, 0.599, 0.8599], ["C", "4e", 0.4199, 0.6884, 0.912], ["O", "4e", 0.0833, 0.6426, 0.8113], ["O", "4e", 0.2902, 0.0256, 0.3689], ["Cl", "4e", 0.3273, 0.1731, 0.8302], ["Cl", "4e", 0.3568, 0.6378, 0.407]], "relaxed_in": "r²SCAN+rVV10", "before_relaxation": {"source": "a measured one from the Crystallography Open Database", "space_group": "P2_1/c", "cell": {"a": 6.988, "b": 9.948, "c": 12.686, "beta": 98.89}, "sites": [["Sn", "4e", 0.0793, 0.1503, 0.273], ["H", "4e", 0.0372, 0.004, 0.1036], ["H", "4e", 0.0763, 0.6059, 0.0584], ["H", "4e", 0.0844, 0.1507, 0.0705], ["H", "4e", 0.1824, 0.7296, 0.1177], ["H", "4e", 0.2363, 0.5834, 0.1579], ["H", "4e", 0.2515, 0.0561, 0.1235], ["H", "4e", 0.4576, 0.656, 0.9846], ["H", "4e", 0.4663, 0.1714, 0.6247], ["C", "4e", 0.1184, 0.0809, 0.1223], ["C", "4e", 0.1327, 0.6411, 0.1266], ["C", "4e", 0.2549, 0.6063, 0.858], ["C", "4e", 0.4233, 0.6869, 0.9116], ["O", "4e", 0.1022, 0.6521, 0.8121], ["O", "4e", 0.2885, 0.021, 0.3651], ["Cl", "4e", 0.3014, 0.1761, 0.827], ["Cl", "4e", 0.3748, 0.6398, 0.4123]]}}, "values": {"formation_energy_eV_per_atom": -0.499, "energy_above_hull_meV_per_atom": 179, "cohesive_energy_eV_per_atom": 4.11, "band_gap_eV": 5.32, "gap_is_direct": true, "least_direct_gap_eV": 5.32, "density_g_per_cm3": 2.28, "volume_Å3_per_atom": 11.9, "magnetic_order": "none", "formation_energy_with_spin_orbit_eV_per_atom": -0.498, "band_gap_with_spin_orbit_eV": 5.32, "least_direct_gap_with_spin_orbit_eV": 5.32, "covalent_groups_of_non_metals_per_formula_unit": {"CH3": 2, "C2H2ClO2": 1}, "dimensions_of_bonding": 1, "is_polar": false, "nearest_neighbours_Å": {"H–C": 1.09, "C–O": 1.25, "C–Cl": 1.77, "Sn–C": 2.11, "Sn–Cl": 2.39}, "neighbours": {"Sn": "2 C at 2.11 and 2.12 Å, 2 O at 2.23 and 2.32 Å and 1 Cl at 2.39 Å [SnC₂O₂Cl trigonal bipyramid]", "H1, H2, H3, H4, H5, H6, H7 and H8": "1 C at 1.09 Å", "C1 and C2": "3 H at 1.09 Å and 1 Sn at 2.11 to 2.12 Å", "C3": "2 O at 1.25 and 1.27 Å (123° apart) and 1 C at 1.51 Å", "C4": "2 H at 1.09 Å (109° apart), 1 C at 1.51 Å and 1 Cl at 1.77 Å (C–C–Cl 113°)", "O1 and O2": "1 C at 1.25 to 1.27 Å and 1 Sn at 2.23 to 2.32 Å (C–O–Sn 116 to 142°)", "Cl1": "1 Sn at 2.39 Å", "Cl2": "1 C at 1.77 Å"}, "lowest_mixture_of_other_formulas": [{"formula": "SnCl2·2H2O", "space_group": "P2_1/c", "share_of_atoms": 0.529, "formation_energy_eV_per_atom": -1.137, "structure_is_from": "the Materials Project"}, {"formula": "CH4", "space_group": "I-43m", "share_of_atoms": 0.294, "formation_energy_eV_per_atom": -0.258, "structure_is_from": "the Materials Project"}, {"formula": "C", "share_of_atoms": 0.176}], "energy_above_that_mixture_meV_per_atom": 179}, "measured": ["Measured at 298 K: a = 6.988 Å, b = 9.948 Å, c = 12.686 Å and β = 98.89° (Zhang et al., Acta Crystallographica E, 2011; COD 2232828). The relaxed volume is 7.2% smaller. In the measured cell, the relaxed fractional coordinates put every atom but H within 0.19 Å of its measured place, and every H within 0.38 Å. A measured place of H is often rough, above all where it was found with X-rays, which hardly see H and put it too near the atom that it is bonded to.", "Measured: volume 12.81 Å³/atom (298 K, diffraction)."], "notes_on_the_results": {"notes": ["DFT reaches this structure both by itself and after a learned potential has taken the relaxation's first steps. No distortion of lower symmetry was looked for, except any that an order of spins or orbitals brings, so the crystal may be unstable against one.", "Its volume ends 7% smaller than in the measured structure from which it began. The calculation leaves out thermal and zero-point expansion.", "The strongest bonds, judged by their lengths, form chains, and the shortest contact between those is H–H at 2.37 Å. Between atoms other than H it is C–C at 3.44 Å.", "The formation energy is relative to grey Sn, H₂ molecules, graphite, O₂ molecules and Cl₂ molecules.", "No moments survive from a start with parallel spins.", "The band gap is direct, at Γ."]}, "run_times": {"relaxation_and_ground_state": ["The learned potential PET-MAD, first guess at the structure, which DFT may not use (68 atoms): 26 s on 4 vCPUs (AMD EPYC).", "r²SCAN+rVV10 single point, 3 runs (68 atoms, 12 k-points): from 10 s to 19 s (spin-polarised) on 16 vCPUs (AMD EPYC), summing to 44 s.", "r²SCAN+rVV10 relaxation, 4 runs (68 atoms): from 22 s (12 k-points, 5 steps) to 43 s (12 k-points, 13 steps) on 16 vCPUs (AMD EPYC), summing to 2.0 min.", "r²SCAN+rVV10 single point with band energies, 2 runs (68 atoms, 16 k-points): 11 s (bands at 5 k-points) and 37 s (bands at 59 k-points) on 16 vCPUs (AMD EPYC).", "r²SCAN+rVV10+SOC single point with band energies (68 atoms, 12 k-points, bands at 12 k-points): 32 s on 16 vCPUs (AMD EPYC).", "Together these used 67 vCPU-minutes."]}}